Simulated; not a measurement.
{"material": "amorphous SiO₂/largely crystalline HfO₂ with an oxide layer of 75% Zr and 25% Pb", "family": "dipole layers between amorphous silica and largely crystalline hafnia", "design": {"dopant": "Zr", "codopant": "Pb", "share": 25}, "added_cations_1e14_per_cm2": {"Pb": 1.81, "Zr": 5.44}, "method": "Learned potentials made this structure. NEP89 quenched the two films, and PET-MAD relaxed them, and then, with every mass set to 25 u, melted the middle of the stack at 5000 K, held it at 3200 K for 4.5 ps, cooled it to 1400 K in 9 ps and then to 100 K, and relaxed it. r²SCAN at 500 eV (PAW, Γ point, dipole correction) then relaxed it for up to 12 steps, towards 0.12 eV/Å. Atoms tagged 0 stayed where the potentials put them, and those tagged 2 moved as one body. The undoped stacks' and crystalline oxides' values were calculated beforehand in the DFT code, with the same PAW files. A threshold shift is the vacuum step of a blank, which is the same stack with a layer of HfO₂, less this stack's.", "check_against_measurements": "This method missed its check: for six elements, differences between mean shifts were 0.32 V off, where 0.25 was allowed and predicting no change gives 0.44. That supports a large change's direction, and not its size. The other quantities are unchecked. No measured shift was compared for Pb. No measured shift was compared for Zr.", "limits": "There is no silicon channel, gate metal or fixed charge, and the layer was put at the interface by hand. The potentials have no explicit long-range electrostatics. PET-MAD's energies favour large dipoles more than r²SCAN's do, so it probably exaggerates differences between layers. The slab's free faces can set its gap. The melt's height is fixed by an assumed volume for each oxide, which the added thickness mostly repeats.", "note": "This is one small glass. Its step scatters from glass to glass by 0.6 to 1.2 V, depending on the layer, so only the mean of many is a prediction. A state's shares are as the DFT code divides it among the atoms, and another division would give other shares.", "zero_of_the_shifts": "The blank only adds HfO₂ to HfO₂, which should shift nothing, yet its vacuum step lies 0.26 ± 0.05 V from that of the stack with no layer, for an unknown cause. So the zero of these shifts is unsure by about that much, and those from the blank were mostly more negative than the measured ones. This layer's mean shift is negative from the blank and positive from the stack with no layer, so the calculation doesn't show which way it moves a threshold.", "threshold_shift_of_all_cells_V": {"mean": -0.246, "standard_error": 0.059, "cells": 128, "mean_from_the_stack_with_no_layer": 0.019}, "r2SCAN": {"vacuum_step_hafnia_less_silica_eV": -2.134, "slab_gap_eV": 3.669, "highest_filled_state_shares": {"Si": 0.02, "O": 0.84, "Hf": 0.01, "Zr": 0.03, "Pb": 0.1}, "lowest_empty_state_shares": {"Si": 0.0, "O": 0.4, "Hf": 0.27, "Zr": 0.26, "Pb": 0.07}, "threshold_shift_V": 0.741, "largest_force_left_eV_per_angstrom": 0.063, "dopants": {"Pb": {"effective_coordination_number": 2.8, "oxygen_bond_angstrom": 2.268, "share_of_its_oxygens_on_Si": 0.17, "share_of_its_oxygens_on_Hf": 0.83}, "Zr": {"effective_coordination_number": 5.04, "oxygen_bond_angstrom": 2.068, "share_of_its_oxygens_on_Si": 0.28, "share_of_its_oxygens_on_Hf": 0.6}}, "Si_O_Si_bridges": 43, "oxygens_on_one_Si": 10, "O_O_bonds": 0}, "structure_from_the_learned_potentials": {"cell_angstrom": [10.5, 10.5, 29.0], "elements": "Si O O O O O O O O O Si Si O Si O O O O O Si O O Si Si Si O O Si O O O O O Si Si Si Si O O O Si O Si O O Si O Si O O O O O O O Si Si O O Si O Si Si O O Si O O O O O Si Hf Hf O Hf Hf O O O Hf O Hf O O O O O O O O O O O Hf Hf O O O O O O O O O O O Hf O O O Hf O Hf Hf O Hf O O Hf O Hf Hf O O Hf O O Hf O O Hf Hf O Hf O O O Hf O Hf O O Hf O O O Zr Zr O O O O Pb O Pb O O O O Zr O Zr O Zr Zr", "tags": "0100100000001111101000011001101000111101010101101010101100100110000111101112121222122222222111221122211212211212121112121222111221112121111212211111111111111111111111", "positions_angstrom": [[1.001, 0.464, 6.109], [0.732, 9.202, 9.783], [0.733, 9.462, 5.482], [10.414, 1.648, 5.767], [2.687, 7.852, 10.784], [9.079, 9.995, 8.446], [3.467, 5.588, 7.321], [7.79, 6.24, 5.121], [2.524, 7.428, 5.496], [0.857, 7.606, 7.434], [3.625, 1.691, 6.572], [9.263, 5.832, 5.703], [1.354, 4.524, 11.486], [3.882, 8.921, 11.001], [5.206, 4.441, 18.35], [7.058, 4.167, 12.36], [7.384, 6.642, 11.541], [1.061, 4.887, 7.67], [8.609, 0.479, 11.882], [0.24, 6.236, 8.063], [2.949, 3.075, 7.059], [9.174, 3.035, 7.8], [0.988, 7.881, 5.831], [7.967, 5.12, 11.417], [2.774, 3.863, 11.071], [4.939, 6.402, 5.172], [7.831, 2.153, 5.742], [9.163, 1.628, 10.941], [0.428, 6.578, 9.648], [4.55, 7.909, 7.253], [4.838, 1.399, 10.242], [6.599, 3.22, 7.8], [0.977, 0.293, 7.714], [2.572, 4.368, 7.933], [4.653, 2.267, 16.284], [0.061, 10.414, 8.989], [0.098, 4.077, 12.383], [7.346, 8.944, 10.282], [10.41, 6.859, 5.111], [5.215, 8.248, 11.741], [3.802, 6.824, 6.288], [8.013, 2.222, 9.935], [9.294, 2.764, 6.177], [8.0, 4.704, 9.8], [5.089, 1.95, 5.905], [6.427, 7.685, 10.79], [2.941, 4.157, 9.479], [7.906, 3.385, 8.777], [8.854, 6.838, 18.052], [3.947, 0.714, 7.806], [3.481, 10.261, 11.83], [9.305, 6.053, 7.328], [10.401, 1.157, 9.985], [6.349, 5.993, 7.282], [0.599, 3.935, 13.926], [3.95, 1.331, 11.622], [7.565, 9.588, 8.776], [6.233, 4.165, 5.346], [0.381, 7.793, 11.993], [6.339, 5.727, 5.676], [6.504, 0.295, 8.551], [4.943, 0.369, 9.013], [1.052, 7.828, 10.542], [2.498, 0.951, 5.661], [7.126, 8.416, 7.757], [6.422, 2.822, 6.213], [9.533, 4.225, 5.451], [9.459, 5.272, 12.163], [5.711, 6.982, 9.533], [2.641, 2.256, 11.335], [4.447, 9.421, 9.56], [5.906, 7.376, 7.988], [1.781, 2.752, 19.75], [8.697, 2.868, 19.759], [6.97, 7.024, 19.895], [8.73, 7.058, 23.46], [5.178, 8.226, 19.722], [1.726, 8.313, 21.876], [8.614, 9.466, 18.127], [1.729, 0.338, 22.071], [3.479, 9.725, 22.36], [5.228, 8.313, 21.878], [6.945, 5.57, 18.49], [10.482, 5.909, 23.884], [3.478, 3.102, 23.831], [8.729, 5.586, 22.074], [10.479, 8.348, 23.833], [5.227, 3.062, 21.875], [6.975, 3.101, 23.83], [6.978, 8.351, 23.836], [3.48, 0.662, 23.884], [3.896, 0.816, 16.387], [3.523, 4.136, 20.252], [5.074, 5.615, 14.411], [3.479, 4.474, 22.36], [10.479, 9.723, 22.362], [3.46, 6.956, 19.983], [5.151, 6.926, 18.076], [10.479, 3.1, 23.829], [6.978, 0.661, 23.889], [1.729, 3.063, 21.875], [7.012, 9.521, 20.186], [1.549, 1.391, 18.131], [3.48, 5.911, 23.887], [3.337, 3.271, 16.097], [8.728, 8.313, 21.878], [5.231, 0.337, 22.07], [8.372, 7.599, 16.064], [6.991, 4.209, 20.203], [5.228, 5.588, 22.071], [3.635, 8.389, 15.87], [6.978, 9.724, 22.364], [3.588, 1.672, 19.571], [1.73, 7.058, 23.458], [5.252, 2.922, 19.696], [10.41, 4.182, 20.203], [6.984, 0.316, 18.531], [8.728, 0.337, 22.075], [9.817, 2.781, 11.878], [5.229, 1.808, 23.458], [8.95, 6.129, 14.793], [8.729, 1.809, 23.46], [5.228, 7.058, 23.46], [6.977, 5.912, 23.884], [3.39, 9.464, 20.144], [3.33, 0.178, 18.156], [1.709, 9.333, 18.035], [10.479, 0.661, 23.885], [1.73, 1.81, 23.458], [1.784, 4.263, 18.472], [10.475, 9.493, 20.142], [1.708, 8.114, 19.786], [6.977, 4.474, 22.36], [10.44, 1.683, 20.039], [10.48, 4.474, 22.359], [5.71, 2.774, 15.174], [6.93, 1.677, 19.98], [8.657, 4.286, 18.27], [8.73, 8.112, 19.728], [1.732, 5.588, 22.068], [10.47, 5.43, 18.573], [3.475, 8.352, 23.83], [8.728, 3.063, 21.876], [3.46, 5.506, 18.578], [6.59, 8.357, 15.774], [8.737, 1.488, 18.139], [5.617, 1.977, 17.74], [5.354, 3.876, 13.369], [5.128, 6.958, 15.863], [5.229, 9.749, 18.341], [1.604, 6.775, 18.206], [3.971, 4.425, 11.988], [3.181, 5.876, 16.531], [8.66, 4.113, 15.652], [1.532, 6.482, 14.617], [7.256, 10.085, 13.282], [10.481, 8.169, 15.84], [8.746, 8.62, 14.112], [4.823, 1.922, 12.816], [0.233, 4.832, 16.568], [10.396, 0.312, 18.561], [7.043, 5.87, 16.498], [1.86, 4.564, 15.457], [10.438, 6.953, 20.04], [10.246, 7.311, 13.79], [1.904, 7.651, 16.318]]}, "structure_after_r2SCAN": {"cell_angstrom": [10.5, 10.5, 29.0], "elements": "Si O O O O O O O O O Si Si O Si O O O O O Si O O Si Si Si O O Si O O O O O Si Si Si Si O O O Si O Si O O Si O Si O O O O O O O Si Si O O Si O Si Si O O Si O O O O O Si Hf Hf O Hf Hf O O O Hf O Hf O O O O O O O O O O O Hf Hf O O O O O O O O O O O Hf O O O Hf O Hf Hf O Hf O O Hf O Hf Hf O O Hf O O Hf O O Hf Hf O Hf O O O Hf O Hf O O Hf O O O Zr Zr O O O O Pb O Pb O O O O Zr O Zr O Zr Zr", "tags": "0100100000001111101000011001101000111101010101101010101100100110000111101112121222122222222111221122211212211212121112121222111221112121111212211111111111111111111111", "positions_angstrom": [[1.001, 0.464, 6.109], [0.776, 9.244, 9.758], [0.733, 9.462, 5.482], [10.414, 1.648, 5.767], [2.641, 7.827, 10.807], [9.079, 9.995, 8.446], [3.467, 5.588, 7.321], [7.79, 6.24, 5.121], [2.524, 7.428, 5.496], [0.857, 7.606, 7.434], [3.625, 1.691, 6.572], [9.263, 5.832, 5.703], [1.088, 4.352, 11.277], [3.839, 8.899, 10.985], [4.684, 4.579, 18.061], [6.857, 4.212, 12.291], [7.374, 6.668, 11.538], [1.061, 4.887, 7.67], [8.494, 0.39, 11.787], [0.24, 6.236, 8.063], [2.949, 3.075, 7.059], [9.174, 3.035, 7.8], [0.988, 7.881, 5.831], [7.849, 5.113, 11.393], [2.564, 3.771, 10.99], [4.939, 6.402, 5.172], [7.831, 2.153, 5.742], [9.055, 1.577, 10.907], [0.401, 6.597, 9.642], [4.55, 7.909, 7.253], [4.813, 1.357, 10.25], [6.599, 3.22, 7.8], [0.977, 0.293, 7.714], [2.572, 4.368, 7.933], [4.215, 2.382, 16.059], [0.054, 10.436, 8.986], [-0.074, 4.004, 12.317], [7.315, 8.944, 10.274], [10.41, 6.859, 5.111], [5.182, 8.242, 11.728], [3.802, 6.824, 6.288], [7.939, 2.201, 9.899], [9.294, 2.764, 6.177], [7.977, 4.702, 9.796], [5.089, 1.95, 5.905], [6.402, 7.694, 10.779], [2.922, 4.127, 9.463], [7.906, 3.385, 8.777], [8.338, 6.984, 17.767], [3.947, 0.714, 7.806], [3.436, 10.23, 11.824], [9.305, 6.053, 7.328], [10.349, 1.173, 9.992], [6.349, 5.993, 7.282], [0.485, 3.834, 13.815], [3.846, 1.304, 11.57], [7.565, 9.588, 8.776], [6.233, 4.165, 5.346], [0.236, 7.871, 11.913], [6.339, 5.727, 5.676], [6.504, 0.295, 8.551], [4.938, 0.346, 9.004], [1.013, 7.854, 10.518], [2.498, 0.951, 5.661], [7.126, 8.416, 7.757], [6.422, 2.822, 6.213], [9.533, 4.225, 5.451], [9.332, 5.253, 12.172], [5.705, 6.964, 9.531], [2.512, 2.158, 11.213], [4.424, 9.398, 9.551], [5.906, 7.376, 7.988], [1.238, 2.933, 19.394], [8.153, 3.009, 19.442], [6.444, 7.2, 19.598], [8.183, 7.227, 23.133], [4.642, 8.389, 19.412], [1.179, 8.481, 21.549], [8.086, 9.61, 17.792], [1.182, 0.506, 21.744], [2.932, 9.893, 22.032], [4.682, 8.481, 21.551], [6.401, 5.732, 18.215], [9.935, 6.077, 23.557], [2.932, 3.27, 23.504], [8.182, 5.754, 21.747], [9.932, 8.517, 23.506], [4.68, 3.23, 21.547], [6.428, 3.269, 23.503], [6.431, 8.519, 23.508], [2.933, 0.83, 23.557], [3.439, 0.94, 16.084], [2.954, 4.308, 19.93], [4.739, 5.747, 14.164], [2.932, 4.642, 22.032], [9.932, 9.892, 22.035], [2.916, 7.133, 19.687], [4.62, 7.077, 17.806], [9.933, 3.269, 23.502], [6.431, 0.83, 23.562], [1.182, 3.232, 21.548], [6.484, 9.687, 19.871], [1.023, 1.556, 17.796], [2.933, 6.079, 23.56], [2.948, 3.406, 15.928], [8.181, 8.481, 21.551], [4.684, 0.506, 21.743], [7.871, 7.761, 15.764], [6.443, 4.368, 19.908], [4.681, 5.756, 21.744], [3.122, 8.515, 15.479], [6.432, 9.892, 22.037], [3.04, 1.846, 19.262], [1.184, 7.226, 23.131], [4.72, 3.067, 19.405], [9.92, 4.342, 19.856], [6.452, 0.46, 18.233], [8.181, 0.505, 21.748], [9.554, 2.737, 11.92], [4.683, 1.977, 23.131], [8.391, 6.23, 14.548], [8.182, 1.977, 23.132], [4.681, 7.227, 23.133], [6.43, 6.08, 23.557], [2.846, 9.644, 19.827], [2.804, 0.345, 17.847], [1.208, 9.483, 17.705], [9.933, 0.83, 23.558], [1.183, 1.979, 23.131], [1.296, 4.389, 18.028], [9.938, 9.671, 19.808], [1.168, 8.276, 19.459], [6.43, 4.643, 22.032], [9.91, 1.849, 19.698], [9.933, 4.642, 22.032], [5.362, 2.932, 15.067], [6.406, 1.829, 19.696], [8.085, 4.434, 17.992], [8.207, 8.276, 19.406], [1.185, 5.757, 21.741], [9.915, 5.598, 18.243], [2.928, 8.52, 23.503], [8.181, 3.231, 21.549], [2.958, 5.677, 18.288], [6.088, 8.532, 15.52], [8.191, 1.64, 17.832], [5.106, 2.08, 17.518], [5.085, 3.966, 13.247], [4.642, 7.117, 15.56], [4.695, 9.893, 18.041], [1.076, 6.913, 17.899], [3.644, 4.427, 11.967], [2.732, 6.037, 16.252], [8.032, 4.235, 15.404], [0.971, 6.484, 14.451], [6.907, 10.269, 13.087], [9.984, 8.283, 15.542], [8.262, 8.687, 13.846], [4.65, 1.97, 12.768], [-0.414, 4.928, 16.312], [9.865, 0.476, 18.216], [6.513, 6.021, 16.242], [1.372, 4.616, 15.431], [9.91, 7.129, 19.741], [9.76, 7.329, 13.528], [1.412, 7.792, 15.998]]}, "run_times": ["melt and quench of 2 cells with the learned potential PET-MAD, 64 runs (166 atoms): 2,293 to 5,320 s each on 4 vCPUs (AMD EPYC, Intel Xeon).", "r²SCAN relaxation, 128 runs (166 atoms): 128 to 1,080 s each on 16 vCPUs (AMD EPYC, Intel Xeon).", "HSE06 single point, 4 runs (166 atoms): 468 to 737 s each on 16 vCPUs (AMD EPYC, Intel Xeon)."]}